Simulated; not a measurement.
{"molecule": "Si(CF3)F2", "what": "The cross section and rate for the ionisation of difluoro(trifluoromethyl)silicon by electrons, with its polarisability, in the gas", "formula": "CF5Si", "ligands": {"CF3": "trifluoromethyl"}, "about": "Each species is calculated as one molecule in vacuum, in its lowest form found. Molecules are chosen to fill series, and some have never been made.", "series": ["The ions of SiF2X, in the gas", "The ions of Si(CF3)X2, in the gas", "The ions of Si(CF3)₃₋ₙFₙ, in the gas", "The ions of Si(CF3)Fₙ, in the gas"], "method": {"structure": "The lowest form found of the neutral, a doublet, from starts that the learned potential OrbMol-v2 proposed. It was relaxed in ωB97X-D3(BJ), in PySCF.", "cross_section": "The binary-encounter-Bethe (BEB) model of Kim and Rudd (Phys. Rev. A 50, 3954), a formula with no fitted constant, on the binding and kinetic energies of Hartree–Fock orbitals from PySCF 2.15.1. Those are in def2-TZVP. The level with the largest share (96%) of the orbital that ωB97X-D3(BJ)'s ion lacks is moved to ωB97M-V's vertical ionisation energy, as is any that lies above that, and the others keep Hartree–Fock's energies, which are often too deep. The rates depend strongly on those levels, so they're rougher than the peak. It's the total over all the ions that a collision gives, but leaves out excitation followed by autoionisation. Orbitals of like energies are listed together. Atoms beyond Ne have that basis uncontracted, and SBKJC core potentials, after Huo and Kim (Chem. Phys. Lett. 319, 576). Ionisation from those cores is left out.", "on_G₀W₀'s_levels": "The same sum, on ωB97X-D3(BJ)'s orbitals in that basis, with their binding energies from PySCF's G₀W₀ (density-fitted, by analytic continuation), and with no level moved. Each estimates a band of the photoelectron spectrum, without spin–orbit coupling, though beyond about 20 eV a real band often breaks up into satellites. Levels that DFT puts deeper than 40 eV only keep DFT's energies, and are marked so. A level's make-up is Löwdin's, in the free atoms' orbitals. Each spin has levels of its own, which only roughly stand for the ion's multiplets.", "dipole_and_polarisability": "ωB97M-V without its VV10 term, in PySCF, with all electrons in x2c-TZVPPall and diffuse functions. The polarisability is the electronic part alone, from the dipole in small static fields."}, "checks_against_measurements": ["On 13 measured peak cross sections of main-group molecules (etchants, CO2 and halides of Si, Ga, Ge and Sn), BEB on Hartree–Fock's levels is off by a mean of 1.54 Å² (20.6%), and it misses the limits that were set beforehand (20% in values, 50% in their differences, and 85% of those with the right sign). Its mean signed error is -9.8%, and its largest is 3.71 Å². Its differences between related molecules are 38% off, and 10 of the 11 that are clearly not zero have the right sign. On those 13, BEB on G₀W₀'s levels is off by 22.7%, and misses the limits too. On 7 more (alcohols, oxides of nitrogen and C2H2), which are too few to judge, the two are off by 12.5% and 20.6%, or 16.1% and 19.5% with a rough value for SiMe4.", "The rates, and the cross sections away from the peak, aren't checked.", "On 240 measured photoelectron bands up to 20 eV, of 50 small closed-shell molecules with no metal (matched in order), G₀W₀ is off by a mean of 0.24 eV (1.6%) and at most 1.0 eV, which passes the limit of 3% that was set beforehand. On 58 measured first bands of closed shells, many with heavy atoms, G₀W₀ is off by a mean of 0.15 eV (1.3%) and at most 0.5 eV, which passes the limit of 3% that was set beforehand. Radicals' aren't checked.", "On 16 measured polarisabilities (of hydrides, halides, three metallocenes and OsO4), ωB97M-V is off by a mean of 0.31 Å³ (3.6%), which passes the limit of 6% that was set beforehand, as do its trends. It had no case like this one, so this counts as unchecked."], "vertical_ionisation_energy_eV": {"ωB97M-V": 10.01, "PBE0-D3(BJ)": 10.18, "r²SCAN-D4": 10.05, "B2GP-PLYP-D3(BJ)": 10.2, "CCSD(T)": 10.19}, "Hartree–Fock_orbitals_[binding_eV,kinetic_eV,electrons]": [[11.5, 34.4, 1, "moved to the ionisation energy"], [14.6, 63.6, 1], [15.5, 63.3, 1], [18.2, 92.5, 4], [18.5, 87.8, 5], [19.1, 81.9, 2], [19.6, 82.7, 6], [20.1, 78.1, 2], [20.7, 80.5, 1], [21.8, 72.4, 2], [22.6, 75.7, 4], [23.3, 58.8, 2], [26.8, 75.5, 2], [44.6, 103.9, 8], [47.3, 91.7, 2], [313.1, 436.5, 2], [716.8, 1013.4, 10]], "BEB_cross_section_Å²": {"12 eV": 0.128, "15 eV": 0.317, "20 eV": 0.849, "30 eV": 3.21, "50 eV": 6.12, "70 eV": 7.44, "100 eV": 8.11, "200 eV": 7.56, "500 eV": 5.06, "1000 eV": 3.24}, "its_peak": {"eV": 117, "Å²": 8.18}, "BEB_rate_coefficient_for_Maxwellian_electrons_m³_per_s": {"kT = 2 eV": {"value": 6.1e-17, "with_the_methods'_highest_and_lowest_ionisation_energies": [5.4e-17, 6.1e-17]}, "kT = 3 eV": {"value": 5.2e-16, "with_the_methods'_highest_and_lowest_ionisation_energies": [4.9e-16, 5.2e-16]}, "kT = 5 eV": {"value": 4.3e-15, "with_the_methods'_highest_and_lowest_ionisation_energies": [4.1e-15, 4.3e-15]}, "kT = 10 eV": {"value": 3.2e-14, "with_the_methods'_highest_and_lowest_ionisation_energies": [3.1e-14, 3.2e-14]}}, "on_G₀W₀'s_levels": {"G₀W₀_levels_[binding_eV,kinetic_eV,electrons,make-up]": [[10.5, 38.9, 1, "40% Si 3p, 24% Si 3s"], [13.4, 70.2, 1, "59% F 2p"], [14.0, 69.6, 1, "61% F 2p"], [15.6, 96.5, 2, "100% F 2p"], [16.2, 91.2, 5, "99% F 2p"], [16.5, 86.1, 2, "98% F 2p"], [17.0, 83.6, 2, "97% F 2p"], [17.3, 82.2, 6, "96% F 2p"], [17.7, 73.8, 1, "88% F 2p"], [18.4, 81.6, 2, "92% F 2p"], [19.5, 71.4, 2, "80% F 2p"], [20.5, 77.4, 4, "75% F 2p"], [21.0, 55.7, 2, "54% F 2p, 24% C 2p"], [24.0, 78.2, 2, "50% F 2p, 22% C 2s"], [38.4, 104.3, 8, "84% F 2s"], [40.9, 90.0, 2, "69% F 2s"], [286.6, 435.9, 2, "100% C 1s", "DFT's"], [675.0, 1012.8, 10, "100% F 1s", "DFT's"]], "BEB_cross_section_Å²": {"12 eV": 0.0803, "15 eV": 0.287, "20 eV": 1.35, "30 eV": 4.29, "50 eV": 7.57, "70 eV": 8.98, "100 eV": 9.63, "200 eV": 8.81, "500 eV": 5.81, "1000 eV": 3.7}, "its_peak": {"eV": 111, "Å²": 9.66}, "BEB_rate_coefficient_for_Maxwellian_electrons_m³_per_s": {"kT = 2 eV": 5.4e-17, "kT = 3 eV": 5.9e-16, "kT = 5 eV": 5.5e-15, "kT = 10 eV": 4.1e-14}, "agreement": "Its first level, at 10.48 eV, is 5% above ωB97M-V's vertical ionisation energy. Its peak is 18% above that on Hartree–Fock's levels, and its rate at kT = 3 eV is 13% above theirs."}, "in_ωB97M-V": {"dipole_moment_D": 1.54, "mean_polarisability_Å³": 6.39}, "atoms_in_ωB97X-D3(BJ)_Å": "Si 0.000 0.000 0.000; F -0.402 -1.398 -2.323; C -0.324 -1.643 -1.001; F 0.667 -2.533 -0.808; F -1.477 -2.229 -0.627; F -1.276 0.917 -0.243; F 0.027 -0.422 1.532", "run_times": ["ωB97X-D3(BJ) relaxations of a neutral species, with its vibrations, and its single points in four functionals and with spin–orbit coupling, and its ions at that structure, its Hartree–Fock orbitals and its dipole in small fields, in PySCF (7 atoms): 608 s on 4 vCPUs (Intel Xeon).", "ωB97X-D3(BJ) single points of a neutral and its cation, with the neutral's Hartree–Fock orbitals and G0W0 levels, in PySCF (7 atoms): 66 s on 4 vCPUs (AMD EPYC)."]}